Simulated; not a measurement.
{"property": "hyperfine couplings of a paramagnetic defect, as ESR and ENDOR would see them", "host": "zinc-blende GaAs", "formula": "GaAs", "defect": "Ga on a site of As next to Si on a site of As", "symbol": "Ga_As–Si_As", "charge": 1, "spin_S": "1", "method": "Every coupling is calculated by DFT, and not measured, in the plane-wave PAW program VASP 6.6.1 (a patched build), with the tensors as in Szász, Hornos, Marsman and Gali (Phys. Rev. B 88, 075202). Each is under its method's name: the screened hybrid HSE06; DD-PBE0, an unscreened hybrid with a share of 1/ε∞ = 0.086 of exact exchange (with ε∞ from r²SCAN in our DFT code); the meta-GGA r²SCAN; or the GGA PBEsol. With less exact exchange a trapped carrier tends to spread further. The cell has 216 sites, on r²SCAN's lattice from our DFT code, with one mean-value k-point, a cutoff of 280 eV and the PAW files As_GW, Ga_GW and Si_GW. The starting structure and the spin came from an earlier search over sites, shapes and spins, in r²SCAN and HSE06 in our DFT code. HSE06 relaxed it at that spin, aiming at forces under 0.05 eV/Å. Each method was then made self-consistent at that one structure and spin, from HSE06's orbitals. To show the one k-point's error, which is probably smaller in the hybrids, PBEsol was also run on a 2×2×2 Monkhorst–Pack mesh. It leaves out the frozen core's polarisation at As, Ga and Si. No quadrupole coupling is given for Ga, as the field gradient there depends too much on the PAW file or on spin–orbit coupling. No zero-field splitting is given, since this method can't give one for spins on heavier atoms or on separate anions. The calculation is scalar-relativistic, with no spin–orbit coupling, and so has no g shift and no orbital term. It has no vibrations either. Nuclear spins, moments and abundances are from EasySpin's table, after Stone (IAEA INDC(NDS)-0658 and 0650).", "lab_check": "For nuclei other than transition-metal guests' own, the method passed its check against 73 measured couplings of 45 centres: HSE06's median error in a coupling's size was 7%, with 65 within 30%. DD-PBE0's was 7%, r²SCAN's 10% and PBEsol's 19%. HSE06's median error in 16 measured quadrupole couplings' sizes was 8%, and 58 of 71 centres had the point group of their source's model. Signs weren't checked, and many of the measured values were read from abstracts or from others' tables. Another 8 measured centres have no finished calculation.", "known_error": "In tests in HSE06 on a few centres, the largest coupling of the atom with the most spin changed by up to 7% in a cell twice as large (5 centres, in SiC, AlN, Si₃N₄ and HfO₂), by up to 3% with a higher cutoff and finer grids (9 centres), and by under 1% when relaxed further (10). In the first two of those tests, weaker couplings changed by up to 11% and 6%. All of those were at the Γ point. For five more centres in smaller cells of InGaZnO₄, In₂O₃ and ZnO, three of them at a mean-value point, the higher cutoff and finer grids changed none by over 4%. In narrower gaps the spin reaches further, and the errors are larger: for Se⁺ in Si, in PBEsol, 512 sites on a mesh changed the nearest Si's coupling by about 20%, and a weaker one by over a factor of two. Each PAW file was tested on a few small radicals or free ions, against all-electron X2C in PySCF in the same functional, with the coupling's operator by our own code. Each isotope below has VASP's error in a for the worst test with s-like spin, and for the worst with pure p or d spin, whose a comes from polarisation alone, where there was such a test. Those errors are percentages of the all-electron HSE06 value, and a positive one lies on the side away from zero. With p or d spin, much of r²SCAN's and PBEsol's difference from HSE06 in a is this error in the core's treatment, so b and the atoms' spins compare the functionals more fairly. The field gradients weren't tested in that way. Quadrupole couplings of B, Zn, Ga, Ge and In may be somewhat off. Searching 61 defects again, with three times the random moves, found a lower state at 7 of their 183 stable charges (4%).", "definitions": "Couplings are for H = S·A·I, with the state's whole spin S, and include the sign of the isotope's magnetic moment. The isotropic part a is the contact term. The axial part b is half of the dipolar principal value of largest size, so an axial tensor has a + 2b along its axis and a − b across it. At g = 2, 28.0 MHz splits a line by 1 mT. Vzz is the electric field gradient's principal value of largest size, and η is |Vxx − Vyy|/|Vzz|. In the methods other than HSE06, b and Vzz are from the principal values whose axes lie nearest to HSE06's. An atom's spin is the net spin, in electrons, of all the space that is nearer to it than to any other atom, so a vacancy's is shared among its neighbours. The parts by angular momentum are those within its PAW sphere, which misses much of a diffuse orbital and can take in some of a neighbour's. Places are in Å from the defect's middle. They and the axes are in the Cartesian frame of the primitive cell below. A small v is a vacancy.", "notes": ["Another state, with S = 0, was relaxed too, and in HSE06 lies 0.10 eV below this one, which is too close to tell which is the ground state.", "In PBEsol the spin has clearly less symmetry than the point group given, so the values there are means over unlike nuclei or directions.", "In PBEsol and PBEsol on the mesh a level is partly filled, or a filled one lies above an empty one, so there the state isn't a gapped ground state at this spin."], "structure_in_HSE06": {"in_words": "One Ga lies on a 4-fold site of As, with 4 Ga at 2.55 to 2.96 Å. One Si lies on a 4-fold site of As, with 4 Ga at 2.36 to 2.45 Å. Those two atoms are 4.05 Å apart.", "atoms_as_element_x_y_z_spin": ["Ga -1.44 -0.02 1.43 0.53", "Si 1.44 0.02 -1.43 0.00", "Ga 0.27 1.71 -0.26 0.02", "Ga 2.89 -1.28 -0.06 0.00", "Ga 0.07 -1.28 -2.88 0.00", "Ga 2.81 1.52 -2.80 0.00", "Ga -2.84 -1.41 -0.19 0.18", "Ga -2.80 1.66 2.83 0.15", "Ga 0.20 -1.41 2.87 0.18"]}, "spin_on_all_atoms_by_element": {"HSE06": {"As": 0.72, "Ga": 1.28, "Si": 0.0}, "DD-PBE0": {"As": 0.8, "Ga": 1.19, "Si": 0.01}, "r²SCAN": {"As": 0.79, "Ga": 1.2, "Si": 0.01}, "PBEsol": {"As": 0.87, "Ga": 1.13, "Si": 0.01}, "PBEsol on the mesh": {"As": 0.89, "Ga": 1.1, "Si": 0.01}}, "isotopes": {"⁶⁹Ga": {"I": "3/2", "γ/2π_MHz/T": 10.248, "Q_barn": 0.171, "natural_abundance_percent": 60.108, "tests_on_radicals": {"with s-like spin": {"all_electron_a_in_HSE06_MHz": 1783, "VASP's_error_percent": {"HSE06": 1, "r²SCAN": -4, "PBEsol": 1}}, "with pure p spin": {"all_electron_a_in_HSE06_MHz": -310, "VASP's_error_percent": {"HSE06": 6, "r²SCAN": 39, "PBEsol": 2}}, "VASP's_error_in_b_in_HSE06_percent": 3}}, "²⁹Si": {"I": "1/2", "γ/2π_MHz/T": -8.465, "natural_abundance_percent": 4.6832, "tests_on_radicals": {"with s-like spin": {"all_electron_a_in_HSE06_MHz": -416, "VASP's_error_percent": {"HSE06": 1, "r²SCAN": -5, "PBEsol": 2}}, "with pure p spin": {"all_electron_a_in_HSE06_MHz": -145, "VASP's_error_percent": {"HSE06": 3, "r²SCAN": -15, "PBEsol": 8}}, "VASP's_error_in_b_in_HSE06_percent": -1}}, "⁷⁵As": {"I": "3/2", "γ/2π_MHz/T": 7.315, "Q_barn": 0.314, "natural_abundance_percent": 100.0, "tests_on_radicals": {"with s-like spin": {"all_electron_a_in_HSE06_MHz": 1127, "VASP's_error_percent": {"HSE06": 2, "r²SCAN": -3, "PBEsol": 3}}, "with pure p spin": {"all_electron_a_in_HSE06_MHz": -25.0, "VASP's_error_percent": {"HSE06": 43, "r²SCAN": 218, "PBEsol": -30}}, "VASP's_error_in_b_in_HSE06_percent": 1}}}, "about_the_shells": "No symmetry was imposed on the runs. The approximate point group has those of the crystal's operations that keep the nearby atoms within 0.07 Å (0.2 Å in a flexible network, if its bonds match), and the main spins and their couplings within 15%, in HSE06 or on a mesh if one was run. Spins and tensors are averaged over it, since the supercell and its k-point often have less symmetry than the defect. Where they split like nuclei by more than that, the group found is too low. A shell is the nuclei of one element that lie about as far from the defect's middle and whose principal values match within about 5% of the largest, by symmetry or by chance. Its values are their mean, and its place, neighbours and axis are those of one of them. Only the defect's own atoms, those with the most spin and the most strongly coupled are given, and none that lies nearly as close to the defect's image in the next cell. The values are for one frozen structure, whose spin can be gathered on fewer atoms than ESR finds. A real centre that hops or tunnels between like distortions shows their average, and one on another of the host's sites may differ.", "approximate_point_group": "Cs", "shells": [{"nucleus": "⁶⁹Ga", "count": 1, "role": "the defect's own and the one with the most spin in HSE06", "place_Å": "-1.44 -0.02 1.43", "neighbours": "3 Ga at 2.55 to 2.59 Å", "spin_on_each_atom": {"HSE06": 0.534, "DD-PBE0": 0.467, "r²SCAN": 0.482, "PBEsol": 0.408, "PBEsol on the mesh": 0.4}, "spin_in_its_sphere_in_HSE06": {"s": -0.008, "p": 0.438, "d": 0.017}, "isotropic_a_MHz": {"HSE06": -149, "DD-PBE0": -97.3, "r²SCAN": -181, "PBEsol": -40.1, "PBEsol on the mesh": -40.4}, "axial_b_MHz": {"HSE06": -41.8, "DD-PBE0": -35.8, "r²SCAN": -38.7, "PBEsol": -30.1, "PBEsol on the mesh": -29.5}, "principal_values_in_HSE06_MHz": [-232, -114, -101], "axis_of_b_in_HSE06": "-0.64 -0.44 0.64"}, {"nucleus": "²⁹Si", "count": 1, "role": "the defect's own", "place_Å": "1.44 0.02 -1.43", "from_the_nearest_atom_with_the_most_spin_Å": 4.05, "neighbours": "4 Ga at 2.36 to 2.45 Å", "spin_on_each_atom": {"HSE06": -0.001, "DD-PBE0": 0.005, "r²SCAN": 0.005, "PBEsol": 0.008, "PBEsol on the mesh": 0.01}, "isotropic_a_MHz": {"HSE06": -0.08, "DD-PBE0": -0.21, "r²SCAN": -0.58, "PBEsol": -0.53, "PBEsol on the mesh": -0.93}, "axial_b_MHz": {"HSE06": 0.81, "DD-PBE0": 0.73, "r²SCAN": 0.7, "PBEsol": 0.68, "PBEsol on the mesh": 0.72}, "principal_values_in_HSE06_MHz": [1.55, -1.44, -0.34], "axis_of_b_in_HSE06": "-0.63 -0.47 0.63"}, {"nucleus": "⁶⁹Ga", "count": 2, "place_Å": "-2.84 -1.41 -0.19", "from_the_nearest_atom_with_the_most_spin_Å": 2.55, "neighbours": "3 As at 2.42 to 2.45 Å and 1 Ga at 2.55 Å", "spin_on_each_atom": {"HSE06": 0.181, "DD-PBE0": 0.163, "r²SCAN": 0.166, "PBEsol": 0.147, "PBEsol on the mesh": 0.139}, "spin_in_its_sphere_in_HSE06": {"s": 0.009, "p": 0.135, "d": 0.018}, "isotropic_a_MHz": {"HSE06": 41.1, "DD-PBE0": 51.7, "r²SCAN": 40.1, "PBEsol": 66.9, "PBEsol on the mesh": 59.0}, "axial_b_MHz": {"HSE06": 29.2, "DD-PBE0": 25.8, "r²SCAN": 27.9, "PBEsol": 22.2, "PBEsol on the mesh": 21.1}, "principal_values_in_HSE06_MHz": [99.4, 12.0, 11.9], "axis_of_b_in_HSE06": "0.56 0.58 0.60"}, {"nucleus": "⁶⁹Ga", "count": 1, "place_Å": "-2.80 1.66 2.83", "from_the_nearest_atom_with_the_most_spin_Å": 2.58, "neighbours": "3 As at 2.43 to 2.46 Å and 1 Ga at 2.58 Å", "spin_on_each_atom": {"HSE06": 0.151, "DD-PBE0": 0.131, "r²SCAN": 0.132, "PBEsol": 0.115, "PBEsol on the mesh": 0.124}, "spin_in_its_sphere_in_HSE06": {"s": 0.008, "p": 0.109, "d": 0.015}, "isotropic_a_MHz": {"HSE06": 43.0, "DD-PBE0": 48.3, "r²SCAN": 40.8, "PBEsol": 57.7, "PBEsol on the mesh": 69.3}, "axial_b_MHz": {"HSE06": 23.8, "DD-PBE0": 20.0, "r²SCAN": 21.6, "PBEsol": 16.6, "PBEsol on the mesh": 18.0}, "principal_values_in_HSE06_MHz": [90.5, 19.5, 19.0], "axis_of_b_in_HSE06": "-0.56 0.61 0.56"}, {"nucleus": "⁷⁵As", "count": 2, "place_Å": "-4.21 0.13 -1.49", "from_the_nearest_atom_with_the_most_spin_Å": 4.03, "neighbours": "4 Ga at 2.43 to 2.47 Å", "spin_on_each_atom": {"HSE06": 0.052, "DD-PBE0": 0.052, "r²SCAN": 0.052, "PBEsol": 0.05, "PBEsol on the mesh": 0.053}, "spin_in_its_sphere_in_HSE06": {"s": 0.002, "p": 0.028, "d": 0.001}, "isotropic_a_MHz": {"HSE06": 12.2, "DD-PBE0": 11.6, "r²SCAN": 17.4, "PBEsol": 13.4, "PBEsol on the mesh": 10.5}, "axial_b_MHz": {"HSE06": 9.07, "DD-PBE0": 8.57, "r²SCAN": 9.02, "PBEsol": 7.77, "PBEsol on the mesh": 8.76}, "principal_values_in_HSE06_MHz": [30.3, 3.83, 2.45], "axis_of_b_in_HSE06": "0.69 -0.17 0.71", "quadrupole_coupling_eQVzz/h_MHz": {"HSE06": 20.7, "DD-PBE0": 17.8, "r²SCAN": 17.7, "PBEsol": 15.3, "PBEsol on the mesh": 12.7}, "η_in_HSE06": 0.59}, {"nucleus": "⁷⁵As", "count": 2, "place_Å": "-1.34 -2.77 -1.52", "from_the_nearest_atom_with_the_most_spin_Å": 4.03, "neighbours": "4 Ga at 2.42 to 2.47 Å", "spin_on_each_atom": {"HSE06": 0.057, "DD-PBE0": 0.056, "r²SCAN": 0.056, "PBEsol": 0.053, "PBEsol on the mesh": 0.053}, "spin_in_its_sphere_in_HSE06": {"s": 0.001, "p": 0.032, "d": 0.001}, "isotropic_a_MHz": {"HSE06": 7.76, "DD-PBE0": 6.91, "r²SCAN": 13.0, "PBEsol": 9.03, "PBEsol on the mesh": 9.78}, "axial_b_MHz": {"HSE06": 11.1, "DD-PBE0": 10.6, "r²SCAN": 11.0, "PBEsol": 9.67, "PBEsol on the mesh": 9.51}, "principal_values_in_HSE06_MHz": [30.0, -4.11, -2.59], "axis_of_b_in_HSE06": "-0.12 0.71 0.70", "quadrupole_coupling_eQVzz/h_MHz": {"HSE06": -28.8, "DD-PBE0": -26.2, "r²SCAN": -26.1, "PBEsol": -23.5, "PBEsol on the mesh": -21.6}, "η_in_HSE06": 0.96}, {"nucleus": "⁷⁵As", "count": 2, "place_Å": "-1.33 2.99 4.23", "from_the_nearest_atom_with_the_most_spin_Å": 4.11, "neighbours": "4 Ga at 2.43 to 2.47 Å", "spin_on_each_atom": {"HSE06": 0.051, "DD-PBE0": 0.05, "r²SCAN": 0.05, "PBEsol": 0.047, "PBEsol on the mesh": 0.049}, "spin_in_its_sphere_in_HSE06": {"s": 0.002, "p": 0.029, "d": 0.001}, "isotropic_a_MHz": {"HSE06": 9.48, "DD-PBE0": 8.75, "r²SCAN": 14.3, "PBEsol": 10.8, "PBEsol on the mesh": 9.71}, "axial_b_MHz": {"HSE06": 9.81, "DD-PBE0": 9.19, "r²SCAN": 9.58, "PBEsol": 8.33, "PBEsol on the mesh": 8.55}, "principal_values_in_HSE06_MHz": [29.1, -0.86, 0.2], "axis_of_b_in_HSE06": "0.15 0.72 0.68", "quadrupole_coupling_eQVzz/h_MHz": {"HSE06": 21.8, "DD-PBE0": 17.8, "r²SCAN": 17.8, "PBEsol": 14.3, "PBEsol on the mesh": 14.6}, "η_in_HSE06": 0.36}, {"nucleus": "⁷⁵As", "count": 2, "place_Å": "-1.36 -2.73 4.21", "from_the_nearest_atom_with_the_most_spin_Å": 3.88, "neighbours": "4 Ga at 2.45 to 2.48 Å", "spin_on_each_atom": {"HSE06": 0.039, "DD-PBE0": 0.038, "r²SCAN": 0.039, "PBEsol": 0.037, "PBEsol on the mesh": 0.035}, "spin_in_its_sphere_in_HSE06": {"s": 0.002, "p": 0.021, "d": 0.001}, "isotropic_a_MHz": {"HSE06": 11.3, "DD-PBE0": 11.2, "r²SCAN": 15.8, "PBEsol": 13.0, "PBEsol on the mesh": 11.2}, "axial_b_MHz": {"HSE06": 7.57, "DD-PBE0": 7.21, "r²SCAN": 7.5, "PBEsol": 6.63, "PBEsol on the mesh": 6.3}, "principal_values_in_HSE06_MHz": [26.4, 4.99, 2.45], "axis_of_b_in_HSE06": "-0.03 0.74 -0.67", "quadrupole_coupling_eQVzz/h_MHz": {"HSE06": 29.1, "DD-PBE0": 25.6, "r²SCAN": 25.7, "PBEsol": 22.6, "PBEsol on the mesh": 22.8}, "η_in_HSE06": 0.29}], "agreement_between_methods": {"about": "Each is against HSE06. The overlap is 1 − Σ|s − s′|/Σ(|s| + |s′|) over all atoms, and is 1 where their spins are the same. The counts and the mean are over the shells above that have a principal value of 5 MHz or more in HSE06, and the mean is of the changes' sizes, in the principal value whose axis lies nearest to that of HSE06's largest.", "DD-PBE0": {"overlap_of_the_atoms'_spins": 0.94, "shells_with_the_same_sign_of_a": "7 of 7", "same_strongest_shell": true, "mean_change_in_the_largest_principal_value_percent": 8}, "r²SCAN": {"overlap_of_the_atoms'_spins": 0.95, "shells_with_the_same_sign_of_a": "7 of 7", "same_strongest_shell": true, "mean_change_in_the_largest_principal_value_percent": 13}, "PBEsol": {"overlap_of_the_atoms'_spins": 0.87, "shells_with_the_same_sign_of_a": "7 of 7", "same_strongest_shell": false, "mean_change_in_the_largest_principal_value_percent": 12}}, "host_crystal": {"space_group": "F-43m", "primitive_cell_Å": ["2.8340 -2.8341 0.0000", "-2.8340 0.0000 -2.8340", "2.8340 2.8341 0.0000"], "supercell_matrix": [[3, 6, 3], [3, 0, 3], [3, 0, -3]], "nearest_image_Å": 17}, "run_times": ["a rough start in PBEsol or PBEsol+U, an HSE06 relaxation, and the couplings in HSE06 and then in the three other methods, and in PBEsol on a mesh, in VASP (216 atoms): 6,808 s on 32 vCPUs (AMD EPYC).", "a rough start in PBEsol or PBEsol+U and an HSE06 relaxation of the other state, in VASP (216 atoms): 1,984 s on 32 vCPUs (AMD EPYC)."]}